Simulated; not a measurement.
{"formula": "YSc2Ni4Ge4", "space_group": "Immm", "property": "Bader charges", "method": {"name": "r²SCAN, with Bader's analysis of the density", "program": "our DFT code", "known_error": "In our tests on over 100 crystals, our DFT code's and VASP's mean charges of an element differed by 0.01 e in the median, and by about 0.3 e at most, in perchlorates, where our DFT code's match a calculation with all the electrons."}, "notes": ["Sites are numbered by element in the order of the structure's list, and are given only where an element's atoms differ by 0.05 e or more.", "A Bader charge is not an oxidation state: in a salt it's usually smaller, and in an alloy it also counts how the atoms share the space.", "Our own script averages the atoms' charges, and gives any maximum of the density on a bond between two like atoms of a non-metal or metalloid to those atoms.", "Electrons between the atoms, as in an electride, count as an atom's unless the density has a maximum there."], "structure": {"cell": {"a": 3.921, "b": 6.685, "c": 12.952}, "sites": [["Y", "2a", 0, 0, 0], ["Sc", "4j", 0.5, 0, 0.3728], ["Ni", "8l", 0, 0.3035, 0.3214], ["Ge", "4h", 0, 0.1872, 0.5], ["Ge", "4i", 0, 0, 0.2228]], "relaxed_in": "r²SCAN", "starting_structure": "a calculated one from the Open Quantum Materials Database"}, "values": {"mean_charges_e": {"Y": 1.68, "Sc": 1.58, "Ni": -0.4, "Ge": -0.8}, "charges_of_unlike_sites_e": {"Ge1": -1.13, "Ge2": -0.48}, "mean_basin_volumes_Å3": {"Y": 14.8, "Sc": 10.6, "Ni": 14.2, "Ge": 19.2}}, "ground_state": {"method": "r²SCAN", "program": "our DFT code", "energy_above_hull_meV_per_atom": 2, "magnetic_order": "none"}, "run_times": {"this_property": ["Our DFT code, r²SCAN single point with Bader charges (11 atoms, 540 k-points): 35 s on 4 vCPUs (AMD EPYC)."]}}